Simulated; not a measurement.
{"formula": "WMoS4", "space_group": "Amm2", "property": "vacancy", "of": {"defect": "Mo vacancy", "charge": 0}, "method": {"name": "r²SCAN+rVV10 supercell, relaxed in a fixed cell", "program": "dft", "known_error": "In 25 pure metals the vacancy's energy was 0.3 eV from the measured one on average and up to 1.1 eV off, and five vacancies other than O's in compounds with a gap were 0.2 to 1.1 eV too low; no alloy or metallic compound was checked, and of magnetic compounds only two oxides, whose O vacancies were 0.3 and 0.9 eV too high."}, "notes": ["It is in a supercell of 72 atoms that repeats every 12.2 Å.", "In the compound the chemical potential of Mo is at most its element's, and wherever it is lower, the vacancy costs less by as much.", "A hybrid might put the form with bonded anions lowest, since a functional without exact exchange favours holes that are spread out. HSE with 34.5% exact exchange and spin–orbit coupling puts the Te–Te pair of CdTe's Cd vacancy 0.52 eV under the tetrahedral form (Kavanagh et al., arXiv:2103.00984).", "Only the neutral defect was calculated, though in a crystal with a gap a charged one may cost less.", "The values leave out spin–orbit coupling.", "The remaining notes are on the crystal's structure and ground state.", "The gap in r²SCAN+rVV10 is typically 20 to 30% too narrow, by our tests."], "caution": "The crystal's structure or ground state is in some doubt; see the notes after the results.", "values": {"formation_energy_with_its_atom_put_in_its_element_eV": 7.14, "the_same_with_no_atom_moved_eV": 7.39, "element_as": "bcc Mo (space group Im-3m)", "change_of_net_moment_muB": 0.0}, "structure": {"cell": {"a": 3.179, "b": 12.642, "c": 5.488}, "sites": [["W", "2a", 0, 0, 0], ["Mo", "2b", 0.5, 0, 0.4978], ["S", "4d", 0, 0.1233, 0.3319], ["S", "4e", 0.5, 0.1231, 0.8329]], "relaxed_in": "r²SCAN+rVV10", "starting_structure": "a calculated one from the Open Quantum Materials Database"}, "ground_state": {"method": "r²SCAN+rVV10", "program": "dft", "energy_above_hull_meV_per_atom": 3, "magnetic_order": "none"}, "notes_on_the_results": {"notes": ["Relaxing moves the nearest atoms: 6 S by 0.05 Å outwards.", "The crystal's gap in r²SCAN+rVV10 is 1.11 eV, and the vacancy leaves 2.0 empty states in it, about 0.6 eV above the valence band, and 4.0 empty states about 0.1 eV above the valence band.", "A learned potential (PET-OMat) gave DFT its first guess, and found no other low minimum by pushing the atoms around this vacancy. Six further starting structures for DFT had a new bond or two between the vacancy's anions. Those gave no clearly lower form. Also relaxed: the same site from a starting structure with bonded anions, 0.40 eV higher (its largest move is S's 0.65 Å and its shortest new contact is S–S at 2.07 Å); the same site from a starting structure with bonded anions, 0.50 eV higher (its largest move is S's 0.64 Å and its shortest new contact is S–S at 2.07 Å); the same site from a starting structure with bonded anions, 1.23 eV higher (its largest move is S's 0.56 Å and its shortest new contact is S–S at 2.09 Å).", "The remaining notes are on the crystal's structure and ground state.", "The crystal's relaxation moved far from the starting structure."]}, "run_times": {"this_property": ["The learned potential PET-OMat, relaxations of a supercell with a vacancy (71 atoms, 1 defect position): 28 s on 16 vCPUs (AMD EPYC).", "r²SCAN+rVV10 relaxation in a fixed cell, 10 runs (8 k-points): from 31 s (71 atoms, 5 steps) to 92 s (71 atoms, spin-polarised, 5 steps) on 16 vCPUs (AMD EPYC), summing to 9.3 min.", "r²SCAN+rVV10 single point, 16 runs (71 atoms): from 17 s (8 k-points) to 84 s (8 k-points, spin-polarised) on 16 vCPUs (AMD EPYC), summing to 13 min.", "r²SCAN+rVV10 single point, 2 runs (6 atoms): 7 s (96 k-points) and 8 s (192 k-points) on 4 vCPUs (AMD EPYC).", "Together these used 6.2 vCPU-hours.", "Its runs, timed or not, include those on the perfect crystal, but not any shared ones behind its element's energy."]}}